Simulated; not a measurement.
{"formula": "In2SiF6", "space_group": "Fm-3m", "property": "lattice thermal conductivity", "of": {"temperature_K": 300}, "method": {"name": "harmonic phonons by finite displacements in r²SCAN", "program": "Our DFT code for the forces and phonopy 4.13 for the interpolation, with our own scripts for the force constants and sums", "known_error": "In our tests of r²SCAN, 11 of 136 crystals with a measured structure had an imaginary mode, and in 7 crystals whose lowest mode was at 20i to 73i cm⁻¹, VASP's lay within 9 cm⁻¹ of it."}, "notes": ["The remaining notes are on the crystal's structure and ground state.", "The gap of a halide in r²SCAN is typically 25 to 35% too narrow, by our tests."], "caution": "Some of these results are doubtful; see the notes after them.", "structure": {"cell": {"a": 8.439}, "sites": [["In", "8c", 0.25, 0.25, 0.25], ["Si", "4a", 0, 0, 0], ["F", "24e", 0.2014, 0, 0]], "relaxed_in": "r²SCAN", "starting_structure": "a calculated one, made by putting other elements into a structure from the Materials Project or the Crystallography Open Database and relaxing it with the learned potential PET-OMat"}, "values": {"conductivity_W_per_m_K": null}, "ground_state": {"method": "r²SCAN", "program": "our DFT code", "energy_above_hull_meV_per_atom": 23, "magnetic_order": "none"}, "notes_on_the_results": {"notes": ["No conductivity was calculated, since the Boltzmann equation needs every phonon to be real.", "There are imaginary modes at 3 of the 8 wavevectors that were calculated. The lowest calculated mode is 18i cm⁻¹ at W. It has 80% of its kinetic energy on In and 20% on F. In moves furthest. So the crystal would probably distort at 0 K, unless zero-point motion prevents it. Heat can make such a structure stable, which harmonic phonons can't show.", "The remaining notes are on the crystal's structure and ground state.", "The crystal lies 23 meV per atom above another structure of this formula, one built by analogy with a form of In₂TiF₆, in space group Fmmm."]}, "run_times": {"this_property": ["Our DFT code, r²SCAN single point, 12 runs: from 9 s (9 atoms, 4×4×4 k-mesh) to 38 s (18 atoms, 32 k-points) on 4 vCPUs (Intel Xeon), summing to 5.0 min.", "Our DFT code, r²SCAN single point, 24 runs (36 atoms, 16 k-points): 8 to 33 s each on 16 vCPUs, summing to 7.8 min.", "Our DFT code, r²SCAN DFPT permittivity and Born charges with their ground state (9 atoms, 4×4×4 k-mesh, further k-points of its own for the field's response): 10 s on 4 vCPUs (Intel Xeon).", "phonopy, phonon spectrum and thermal properties from given force constants (9 atoms): 2 s on 4 vCPUs (Intel Xeon).", "phonopy, phonon density of states from given force constants (9 atoms): 3 s on 4 vCPUs (Intel Xeon).", "Together these used 2.4 vCPU-hours."]}}